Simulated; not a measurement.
{"formula": "Ba3Au9Sn2", "space_group": "Immm", "property": "orbital make-up of the electronic states", "method": {"name": "r²SCAN, with Löwdin's projections of the states", "program": "our DFT code", "known_error": "In our tests on 61 crystals, our DFT code and VASP agreed within 0.05 eV on a centre and 1 point on a share nine times in ten, but another choice of orbitals often changes a share by 10 to 60% of itself, and typically moves a centre by 0.1 eV, or by 0.3 for an early metal's d and 0.7 for a metal's p."}, "notes": ["Our DFT code projects the states on free atoms' orbitals, made orthogonal by Löwdin's method, and our own script averages over energy, so counts and shares are approximate.", "A shell's centre is the mean energy of the middle 80% of its filled states, over all its element's atoms, and its marks are the means around their 10% and 90% points. Its count includes its share of the bonds, so a formally empty shell has one too.", "Energies are from the Fermi level, and states are counted down to −12 eV, or −17 for Ba 5p, Sn 5s and Sn 5p. A shell may have gaps between its marks, so its centre is a mean and needn't be a level. Weight in a distant band can pull a mark far out, and the centre too.", "Densities of states are of both spins, and are converged to about 5%, except beside narrow peaks and in dips. Those at the Fermi level are averaged over about 0.1 eV, so beside a steep edge they take in its tail.", "The rest of the states lies in shells that aren't named, such as most elements' outer s, or in no orbital, as between the atoms. Most metals' empty p shells aren't projected on, so their neighbours' counts and shares take in part of that weight.", "The empty d shell of Ba is projected on for the shares, and not for the counts.", "The d shell of Ba is wide enough to take in part of the neighbours' states, so its weight at the Fermi level can be too high.", "These states are calculated without spin–orbit coupling, which would split Au 5d, Ba 5p and Sn 5p."], "structure": {"cell": {"a": 4.812, "b": 9.873, "c": 14.528}, "sites": [["Ba", "2a", 0, 0, 0], ["Ba", "4i", 0, 0, 0.2858], ["Au", "2d", 0.5, 0, 0.5], ["Au", "8l", 0, 0.2871, 0.1361], ["Au", "8l", 0, 0.3596, 0.3462], ["Sn", "4h", 0, 0.1813, 0.5]], "relaxed_in": "r²SCAN", "starting_structure": "a calculated one from the Alexandria database"}, "values": {"filled_shells": {"Ba 5p": {"electrons_per_atom": 6.0, "centre_eV": -13.57, "lower_mark_eV": -14.0, "upper_mark_eV": -12.9}, "Au 5d": {"electrons_per_atom": 9.8, "centre_eV": -4.27, "lower_mark_eV": -5.5, "upper_mark_eV": -2.8}, "Sn 5s": {"electrons_per_atom": 1.8, "centre_eV": -7.07, "lower_mark_eV": -9.2, "upper_mark_eV": -1.6}, "Sn 5p": {"electrons_per_atom": 2.9, "centre_eV": -3.35, "lower_mark_eV": -6.4, "upper_mark_eV": -0.4}}, "states_at_the_fermi_level_per_eV_per_atom": 0.32, "mean_states_per_eV_per_atom_in_ranges_from_the_fermi_level": {"−1.5 to 0 eV": 0.35, "−0.3 to 0 eV": 0.32, "0 to 0.3 eV": 0.3, "0 to 1.5 eV": 0.42}, "shares_at_the_fermi_level_percent": {"Sn 5p": 26, "Ba 5d": 23, "Au 5d": 12, "Sn 5s": 3, "the rest": 36}, "states_at_the_fermi_level_per_eV_per_atom_of_its_element": {"Ba 5d": 0.34, "Au 5d": 0.059, "Sn 5s": 0.064, "Sn 5p": 0.58}}, "ground_state": {"method": "r²SCAN", "program": "our DFT code", "energy_above_hull_meV_per_atom": 57, "magnetic_order": "none"}, "notes_on_the_results": {"notes": ["Within 1.5 eV of the Fermi level the density of states, per eV and atom and averaged over about 0.1 eV, is highest (0.60) at +0.85 eV. Within 1.5 eV of the Fermi level it is lowest (0.26) at −1.05 eV."]}, "run_times": {"this_property": ["Our DFT code, r²SCAN single point with density of states, 2 runs (14 atoms, 8×8×8 k-mesh, 15×15×15 k-mesh for the density of states): 86 to 98 s each on 16 vCPUs (AMD EPYC).", "Of these, the runs added for the analysis of the shells (methods run: r²SCAN) used 23 vCPU-minutes.", "Of these, the runs added for the analysis of the Fermi level (methods run: r²SCAN) used 26 vCPU-minutes.", "A calculation may also rest on runs that weren't added for it."]}}